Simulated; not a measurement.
{"formula": "TlCaSeBr", "space_group": "R3m", "property": "effective masses", "method": {"name": "r²SCAN+rVV10 without spin–orbit coupling or phonons, as the bare bands' conductivity masses, averaged over each edge's carriers at 300 K", "program": "The DFT code and BoltzTraP2 26.3.1", "known_error": "Without spin–orbit coupling, masses in compounds of Tl, Pb, Bi, Po or At can be far off, and in our tests on two lead chalcogenides were about four times the measured ones or more."}, "notes": ["A carrier's mass is the harmonic mean over directions.", "The distance to the next band is the least at one k-point, among the states within 0.1 eV of the edge.", "Spin–orbit coupling on its heavy atoms can change the masses markedly.", "Coordinates of k are in the reciprocal axes of the conventional cell.", "The remaining notes are on the crystal's structure and ground state.", "Without spin–orbit coupling, the gap in r²SCAN+rVV10 of a halide of Tl or Pb is typically about 10% too narrow.", "With spin–orbit coupling a gap in r²SCAN+rVV10 is usually too narrow, so it needn't be nearer the real one than the gap without."], "values": {"electron_mass_mₑ": 1.2, "electron_masses_by_direction_mₑ": {"in the ab plane": 1.1, "along c": 1.3}, "electron_density_of_states_mass_mₑ": 2.6, "effective_density_of_conduction_states_at_300_K_per_cm3": 1.1e+20, "conduction_bottom_at": "zone-boundary point k = (0.5, 0, 0.5)", "distance_to_the_next_conduction_band_eV": 0.86, "hole_mass_mₑ": 0.63, "hole_masses_by_direction_mₑ": {"in the ab plane": 1.1, "along c": 0.33}, "hole_density_of_states_mass_mₑ": 0.72, "effective_density_of_valence_states_at_300_K_per_cm3": 1.5e+19, "valence_top_at": "zone-boundary point k = (0, 0, 1.5)", "distance_to_the_next_valence_band_eV": 0.49}, "structure": {"cell": {"a": 4.212, "c": 24.083}, "sites": [["Tl", "3a", 0, 0, 0], ["Ca", "3a", 0, 0, 0.1888], ["Se", "3a", 0, 0, 0.5874], ["Br", "3a", 0, 0, 0.7851]], "relaxed_in": "r²SCAN+rVV10", "starting_structure": "a calculated one from the Alexandria database"}, "ground_state": {"method": "r²SCAN+rVV10", "program": "dft", "energy_above_hull_meV_per_atom": 33, "magnetic_order": "none"}, "run_times": {"this_property": ["r²SCAN+rVV10 single point with band energies, 4 runs (4 atoms, 100 k-points): from 12 s (bands at 50 k-points) to 33 s (bands at 252 k-points) on 4 vCPUs (Intel Xeon), summing to 87 s.", "r²SCAN+rVV10 single point with band energies, 2 runs (4 atoms, 100 k-points, bands at 320 k-points): 8 to 20 s each on 16 vCPUs (Intel Xeon).", "BoltzTraP2, band interpolation and Boltzmann transport (4 atoms, 2 bands, 583 irreducible k-points): 34 s on 4 vCPUs (AMD EPYC).", "Together these used 16 vCPU-minutes."]}}